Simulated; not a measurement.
{"formula": "MgInAl", "space_group": "C2/m", "property": "optical response and colour of a metal", "method": {"name": "r²SCAN", "program": "dft", "known_error": "In our tests on 21 metals, its reflectance near 633 nm missed the measured one by 4 percentage points in the median, but by 19 to 28 in copper, TiN and AuAl₂, and in an earlier test by 38 in VN."}, "notes": ["The spectrum is that of independent particles, without local fields or spin–orbit coupling. The free electrons' damping isn't calculated, but taken as 0.1 eV. The transitions between bands are smeared by 0.1 eV, and their lifetimes, which would smooth peaks and dips, are left out.", "A reflectance is a flat surface's at normal incidence, and the colour is that of its mirror reflection in daylight. They and ε are means over polarisations. The film is free-standing and has that mean ε, and the sunlight is AM1.5G. The sphere is far smaller than the wavelength, and a value for a range is a mean over photon energy.", "The lowest plasmon is taken as the first energy at which ε₁ rises through zero with an ε₂ under 2, or under 5 if that zero is sharp. The strongest peak of energy loss can lie far higher. Over 8 eV ε₁ often grazes zero, so the plasmon can be many eV wide, and another zero could have counted. Its energy hasn't been tested against measurement."], "caution": "The crystal's structure or ground state is in some doubt; see the notes after the results.", "structure": {"cell": {"a": 4.395, "b": 4.398, "c": 13.347, "beta": 98.87}, "sites": [["Mg", "4i", 0.1476, 0, 0.2804], ["In", "4i", 0.4302, 0, 0.8891], ["Al", "4i", 0.2805, 0, 0.5661]], "relaxed_in": "r²SCAN", "starting_structure": "a calculated one from the Alexandria database"}, "values": {"unscreened_plasma_energy_of_free_electrons_eV": 8.53, "least_unscreened_plasma_energy_over_polarisations_eV": 6.91, "polarisation_of_plasmon_and_onset": "in the direction in which the crystal conducts best", "lowest_plasmon_eV": 12.35, "interband_onset_eV": null, "reflectance_percent": {"450 nm": 89, "550 nm": 89, "633 nm": 88, "650 nm": 88}, "permittivity_at_633_nm": {"ε1": -39, "ε2": 19}, "interband_ε2": {"0.5 eV": 116, "0.75 eV": 70, "1 eV": 69, "1.25 eV": 61, "1.5 eV": 32, "2 eV": 17, "3 eV": 4.6, "5 eV": 1.6}, "plasmonic_quality_−ε1/ε2_at_633_nm": 2.1, "colour_CIELAB": {"L*": 95, "a*": 0, "b*": 0, "C*": 1}, "sunlight_absorbed_by_an_opaque_piece_percent": 12, "daylight_through_a_10_nm_film_percent": 14, "width_of_hyperbolic_range_eV": 0.0, "absorption_of_a_small_sphere_in_water_um2_per_um3": {"400 to 700 nm": 4.1, "700 to 1350 nm": 1.1}, "mean_interband_ε2_from_800_to_2500_nm": 67}, "ground_state": {"method": "r²SCAN", "program": "dft", "energy_above_hull_meV_per_atom": 79, "magnetic_order": "none"}, "notes_on_the_results": {"notes": ["The free electrons' plasma energy is 8.53 eV (9.2 along b, 9.2 along a and 6.9 perpendicular to the ab plane). The plasmon is given for light polarised in the direction in which the crystal conducts best. With the transitions between bands, the lowest plasmon lies at 12.35 eV, where that polarisation's ε₁ rises through zero and ε₂, with the free electrons' part, is 0.08.", "For light polarised in the direction in which the crystal conducts best, the ε₂ of the transitions between bands is already over 1 at 0.3 eV, the lowest energy that is looked at, so no onset is given. A clear window, in which it stays under 1 just above the plasmon, is looked for only where the plasmon lies under 5 eV.", "At 633 nm, depending on the polarisation, the reflectance runs from 83 to 90%, a contrast of 7 points.", "The absorption of a small sphere of it in water has no strong, clear peak between 0.5 and 5 eV, but rises to 96 μm² per μm³ by 5 eV. The sphere's plasmon needs ε₁ near −3.5 and a small ε₂.", "The remaining notes are on the crystal's structure and ground state.", "The crystal's relaxation moved far from the starting structure."]}, "run_times": {"this_property": ["r²SCAN single point with independent-particle optics (6 atoms, 588 k-points, 65 bands, k·p interpolation between the k-points): 2.6 min on 4 vCPUs (AMD EPYC)."]}}